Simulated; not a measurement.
{"series": "Wet etching by H₂SO₅, as an oxidant, with 3 further water molecules: Si–SiH₃, with H or SiH₃ on the centre", "what_changes": "the number of SiH₃ groups on the centre", "about": "These values are gathered from the members' own records, and the series may have further members that aren't given here. A pair of members is compared in the methods that have both. The methods disagree on it if two put it in opposite orders, each by more than any stated margin, and it's otherwise too close to tell if one is within that margin. Signs are counted likewise. A percentage is null where the mean size is within the margin. Agreement between methods doesn't show that they're right.", "quantities": [{"quantity": "the free-energy barrier at 25 °C, in kJ/mol, as the largest rise from the separate reactants, their complex or an intermediate", "methods_and_checks": ["Each cluster is a free molecule, whose name gives the bond that breaks after a dash, or as atoms 1 and 2 of its SMILES, and one step's rate isn't a film's etch rate. The functionals' values are def2-TZVPD single points by PySCF 2.15.1, in SMD water unless another continuum is named, on B3LYP-D4's structures, which a learned potential proposed, and with B3LYP-D4's vibrations. Any CCSD(T) is Psi4 1.11's DLPNO, with MP2's correction to the basis limit and ωB97M-V's solvation. The separate reactants are the cluster alone, and the etchant with its waters, each at 1 mol/L but for water, which is pure. Every method's barrier is along the path whose top is the lowest found by ωB97M-V, though it may start from a minimum beside that path, and every method's highest free energy is on that same path, which needn't be the lowest by the other methods. These calculations missed their check against measurements. ωB97M-V's barriers are 13 kJ/mol (17%) off on average for molecules in water, and order 49 of 53 clearly different pairs rightly, but its differences are about as far off as the measured ones are large. Against films' etch rates it's 27 kJ/mol (30%) off for Si, Ge and their compounds, and 44 (54%) too low for metals' oxides. It orders only 24 of 35 clear pairs of films rightly, and wrongly makes nitride faster than silica in dilute HF, and Ge slower than Si in H₂O₂.", "In our oxidations by peroxides, ωB97M-V is on average 14 kJ/mol (about 12% of the barrier) above CCSD(T) at 100 highest saddles whose O–O is over 1.7 Å, by up to 49, but on average level with it at 292 shorter ones. So a barrier with a long O–O is probably too high, and its choice between two mechanisms with unlike O–O lengths is unreliable.", "The products' complex is the lowest oxidised form that was found, which may lie further steps beyond the last saddle.", "The etchant's parts start together, and the cost of bringing them together from a dilute bath is left out."], "members": [{"member": "SiH₃–SiH₃", "note": "Oxidation in one step. Its zero leaves out the coming together of HSO₅⁻ and H₃O⁺ from a dilute bath, whose free energy is +20 kJ/mol by ωB97M-V at 1 mol/L, from three waters round each. Its record lists a doubt.", "ωB97M-V": 135.1, "PBE0-D3(BJ)": 118.1, "r²SCAN-D4": 90.2, "LC-ωPBE-D3(BJ)": 149.6, "CCSD(T)": 131.2, "ωB97M-V in C-PCM": 152.5}, {"member": "SiH₂(SiH₃)–SiH₃", "note": "Oxidation in one step. Its zero leaves out the coming together of HSO₅⁻ and H₃O⁺ from a dilute bath, whose free energy is +20 kJ/mol by ωB97M-V at 1 mol/L, from three waters round each. Its record lists a doubt.", "ωB97M-V": 134.3, "PBE0-D3(BJ)": 117.3, "r²SCAN-D4": 89.8, "LC-ωPBE-D3(BJ)": 148.1, "ωB97M-V in C-PCM": 152.1}, {"member": "SiH(SiH₃)₂–SiH₃", "note": "Oxidation in one step. Its zero leaves out the coming together of HSO₅⁻ and H₃O⁺ from a dilute bath, whose free energy is +20 kJ/mol by ωB97M-V at 1 mol/L, from three waters round each.", "ωB97M-V": 136.0, "PBE0-D3(BJ)": 114.6, "r²SCAN-D4": 81.7, "LC-ωPBE-D3(BJ)": 155.6, "ωB97M-V in C-PCM": 143.9}, {"member": "Si(SiH₃)₃–SiH₃", "note": "Oxidation in one step. Its zero leaves out the coming together of HSO₅⁻ and H₃O⁺ from a dilute bath, whose free energy is +20 kJ/mol by ωB97M-V at 1 mol/L, from three waters round each. Its record lists a doubt.", "ωB97M-V": 132.6, "PBE0-D3(BJ)": 119.2, "LC-ωPBE-D3(BJ)": 146.7, "ωB97M-V in C-PCM": 150.1}]}, {"quantity": "the path's highest free energy above the separate reactants at 25 °C, in kJ/mol", "methods_and_checks": ["Each cluster is a free molecule, whose name gives the bond that breaks after a dash, or as atoms 1 and 2 of its SMILES, and one step's rate isn't a film's etch rate. The functionals' values are def2-TZVPD single points by PySCF 2.15.1, in SMD water unless another continuum is named, on B3LYP-D4's structures, which a learned potential proposed, and with B3LYP-D4's vibrations. Any CCSD(T) is Psi4 1.11's DLPNO, with MP2's correction to the basis limit and ωB97M-V's solvation. The separate reactants are the cluster alone, and the etchant with its waters, each at 1 mol/L but for water, which is pure. Every method's barrier is along the path whose top is the lowest found by ωB97M-V, though it may start from a minimum beside that path, and every method's highest free energy is on that same path, which needn't be the lowest by the other methods. These calculations missed their check against measurements. ωB97M-V's barriers are 13 kJ/mol (17%) off on average for molecules in water, and order 49 of 53 clearly different pairs rightly, but its differences are about as far off as the measured ones are large. Against films' etch rates it's 27 kJ/mol (30%) off for Si, Ge and their compounds, and 44 (54%) too low for metals' oxides. It orders only 24 of 35 clear pairs of films rightly, and wrongly makes nitride faster than silica in dilute HF, and Ge slower than Si in H₂O₂.", "In our oxidations by peroxides, ωB97M-V is on average 14 kJ/mol (about 12% of the barrier) above CCSD(T) at 100 highest saddles whose O–O is over 1.7 Å, by up to 49, but on average level with it at 292 shorter ones. So a barrier with a long O–O is probably too high, and its choice between two mechanisms with unlike O–O lengths is unreliable.", "The products' complex is the lowest oxidised form that was found, which may lie further steps beyond the last saddle.", "The etchant's parts start together, and the cost of bringing them together from a dilute bath is left out."], "members": [{"member": "SiH₃–SiH₃", "ωB97M-V": 135.1, "PBE0-D3(BJ)": 118.1, "r²SCAN-D4": 90.2, "LC-ωPBE-D3(BJ)": 149.6, "CCSD(T)": 131.2, "ωB97M-V in C-PCM": 152.5}, {"member": "SiH₂(SiH₃)–SiH₃", "ωB97M-V": 134.3, "PBE0-D3(BJ)": 117.3, "r²SCAN-D4": 89.8, "LC-ωPBE-D3(BJ)": 148.1, "ωB97M-V in C-PCM": 152.1}, {"member": "SiH(SiH₃)₂–SiH₃", "ωB97M-V": 136.0, "PBE0-D3(BJ)": 114.6, "r²SCAN-D4": 81.7, "LC-ωPBE-D3(BJ)": 155.6, "ωB97M-V in C-PCM": 143.9}, {"member": "Si(SiH₃)₃–SiH₃", "ωB97M-V": 132.6, "PBE0-D3(BJ)": 119.2, "LC-ωPBE-D3(BJ)": 146.7, "ωB97M-V in C-PCM": 150.1}]}, {"quantity": "the free energy of the whole reaction with the neutral reagent, between separate molecules with no explicit water at 25 °C, in kJ/mol", "methods_and_checks": ["Each cluster is a free molecule, whose name gives the bond that breaks after a dash, or as atoms 1 and 2 of its SMILES, and one step's rate isn't a film's etch rate. The functionals' values are def2-TZVPD single points by PySCF 2.15.1, in SMD water unless another continuum is named, on B3LYP-D4's structures, which a learned potential proposed, and with B3LYP-D4's vibrations. Any CCSD(T) is Psi4 1.11's DLPNO, with MP2's correction to the basis limit and ωB97M-V's solvation. The separate reactants are the cluster alone, and the etchant with its waters, each at 1 mol/L but for water, which is pure.", "Against eight measured equilibria, ωB97M-V's net reactions are 28 kJ/mol (109%) too favourable for the four in which HF replaces a borate's OH, and 6 (47%) off on average for the rest."], "members": [{"member": "SiH₃–SiH₃", "ωB97M-V": -524.9, "PBE0-D3(BJ)": -497.6, "r²SCAN-D4": -503.8, "LC-ωPBE-D3(BJ)": -516.6, "CCSD(T)": -531.9, "ωB97M-V in C-PCM": -526.2}, {"member": "SiH₂(SiH₃)–SiH₃", "ωB97M-V": -512.2, "PBE0-D3(BJ)": -485.3, "r²SCAN-D4": -491.1, "LC-ωPBE-D3(BJ)": -504.8, "CCSD(T)": -518.3, "ωB97M-V in C-PCM": -513.3}, {"member": "SiH(SiH₃)₂–SiH₃", "ωB97M-V": -500.1, "PBE0-D3(BJ)": -473.7, "r²SCAN-D4": -479.2, "LC-ωPBE-D3(BJ)": -492.9, "CCSD(T)": -505.6, "ωB97M-V in C-PCM": -501.2}, {"member": "Si(SiH₃)₃–SiH₃", "ωB97M-V": -487.1, "PBE0-D3(BJ)": -460.7, "r²SCAN-D4": -466.2, "LC-ωPBE-D3(BJ)": -479.5, "CCSD(T)": -491.6, "ωB97M-V in C-PCM": -488.2}], "agreement": {"margin": 4.0, "all methods": {"on_each_member's_sign": {"agree": 4, "disagree": 0}, "on_each_pair's_order": {"agree": 6, "disagree": 0}}, "PBE0-D3(BJ) against ωB97M-V": {"on_each_member's_sign": {"agree": 4, "disagree": 0}, "on_each_pair's_order": {"agree": 6, "disagree": 0}, "mean_difference": 26.8, "mean_absolute_difference_as_percent_of_the_mean_size": 5.3, "mean_absolute_difference_in_changes_between_members_as_percent_of_their_mean_size": 2.5}, "r²SCAN-D4 against ωB97M-V": {"on_each_member's_sign": {"agree": 4, "disagree": 0}, "on_each_pair's_order": {"agree": 6, "disagree": 0}, "mean_difference": 21.0, "mean_absolute_difference_as_percent_of_the_mean_size": 4.1, "mean_absolute_difference_in_changes_between_members_as_percent_of_their_mean_size": 0.6}, "LC-ωPBE-D3(BJ) against ωB97M-V": {"on_each_member's_sign": {"agree": 4, "disagree": 0}, "on_each_pair's_order": {"agree": 6, "disagree": 0}, "mean_difference": 7.63, "mean_absolute_difference_as_percent_of_the_mean_size": 1.5, "mean_absolute_difference_in_changes_between_members_as_percent_of_their_mean_size": 2.8}, "CCSD(T) against ωB97M-V": {"on_each_member's_sign": {"agree": 4, "disagree": 0}, "on_each_pair's_order": {"agree": 6, "disagree": 0}, "mean_difference": -5.77, "mean_absolute_difference_as_percent_of_the_mean_size": 1.1, "mean_absolute_difference_in_changes_between_members_as_percent_of_their_mean_size": 6.5}, "ωB97M-V in C-PCM against ωB97M-V": {"on_each_member's_sign": {"agree": 4, "disagree": 0}, "on_each_pair's_order": {"agree": 6, "disagree": 0}, "mean_difference": -1.15, "mean_absolute_difference_as_percent_of_the_mean_size": 0.2, "mean_absolute_difference_in_changes_between_members_as_percent_of_their_mean_size": 0.5}}}]}